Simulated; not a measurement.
{"formula": "SrCaZn4", "space_group": "F-43m", "property": "relaxed structure and formation energy", "method": {"name": "r²SCAN", "program": "dft", "known_error": "On alloys and other crystals with few anions or none in our tests, it missed measured formation enthalpies by 0.05 eV per atom and volumes by 1.5% on average. Its competing phases and elements may have used any of our builds. Put on one zero, their energies agreed within 0.13 meV per atom in nine of ten, but about one magnetic run in fifty ended in another state."}, "notes": ["A learned potential took the relaxation's first steps, and DFT finished it. No distortion of lower symmetry was looked for, except any that an order of spins or orbitals brings, so the crystal may be unstable against one.", "The hull is built from a list of measured and predicted phases of these elements, in the same method. Most of those were relaxed by a learned potential and then loosely by DFT, which in a few left the potential's cell as it was.", "The states at the Fermi level are averaged over about 0.1 eV.", "The formation energy is relative to fcc Sr (ferromagnetic in r²SCAN, unlike the real metal; the moments lower that metal by about 8 meV per Sr atom), fcc Ca and hcp Zn."], "structure": {"cell": {"a": 7.95}, "sites": [["Sr", "4a", 0, 0, 0], ["Ca", "4c", 0.25, 0.25, 0.25], ["Zn", "16e", 0.6244, 0.6244, 0.6244]], "relaxed_in": "r²SCAN", "before_relaxation": {"source": "a calculated one from the Alexandria database", "space_group": "F-43m", "cell": {"a": 8.048}, "sites": [["Sr", "4a", 0, 0, 0], ["Ca", "4c", 0.25, 0.25, 0.25], ["Zn", "16e", 0.6244, 0.6244, 0.6244]]}}, "values": {"formation_energy_eV_per_atom": -0.212, "energy_above_hull_meV_per_atom": 69, "cohesive_energy_eV_per_atom": 1.84, "band_gap_eV": 0.0, "states_at_fermi_level_per_eV_per_atom": 0.58, "unenhanced_sommerfeld_coefficient_mJ_per_K2_per_mol_of_atoms": 1.38, "density_g_per_cm3": 5.14, "volume_Å3_per_atom": 20.94, "magnetic_order": "none", "dimensions_of_bonding": 3, "is_polar": false, "nearest_neighbours_Å": {"Zn–Zn": 2.8, "Ca–Zn": 3.29, "Sr–Zn": 3.3}, "neighbours": {"Sr": "12 Zn at 3.30 Å and 4 Ca at 3.44 Å", "Ca": "12 Zn at 3.29 Å and 4 Sr at 3.44 Å", "Zn": "6 Zn (3 at 2.80 and 3 at 2.82 Å), 3 Ca at 3.29 Å and 3 Sr at 3.30 Å [icosahedron]"}, "lowest_mixture_of_other_formulas": [{"formula": "CaZn2", "space_group": "Imma", "share_of_atoms": 0.5, "formation_energy_eV_per_atom": -0.318, "structure_is_from": "the Materials Project"}, {"formula": "SrZn2", "space_group": "Imma", "share_of_atoms": 0.5, "formation_energy_eV_per_atom": -0.246, "structure_is_from": "the Materials Project"}], "energy_above_that_mixture_meV_per_atom": 69}, "notes_on_the_results": {"notes": ["Another structure of this formula, one from Alexandria in space group Imm2, lies 60 meV per atom below the crystal. That structure has a formation energy of −0.272 eV per atom and 22.1 Å³ per atom, and is listed with 6 atoms in its primitive cell. On its own mesh of k-points, that structure's gap is zero in r²SCAN.", "No lower state came from starting with parallel spins."]}, "run_times": {"relaxation_and_ground_state": ["The learned potential PET-MAD, first guess at the structure, which DFT may not use (6 atoms): 13 s on 4 vCPUs (AMD EPYC).", "r²SCAN single point, 5 runs (6 atoms): from 12 s (7×7×7 k-mesh, light settings) to 33 s (7×7×7 k-mesh, spin-polarised, light settings) on 4 vCPUs (Intel Xeon), summing to 1.7 min.", "r²SCAN relaxation (6 atoms, 7×7×7 k-mesh, 4 steps): 10 s on 4 vCPUs (Intel Xeon).", "r²SCAN single point with band energies (6 atoms, 7×7×7 k-mesh, bands at 72 k-points): 29 s on 4 vCPUs (Intel Xeon).", "Together these used 10 vCPU-minutes."]}}